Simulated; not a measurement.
{"formula": "YCuTeS", "space_group": "P2_1/c", "property": "point defect", "of": {"defect": "Cu vacancy"}, "method": {"name": "DD-RSH-CAM supercell at one k-point, with the atoms held where r²SCAN left them after a search in PBEsol, and corrected for its size", "program": "VASP 6.6.1, with our DFT code for the band gap and the permittivities, and pydefect 0.10.1 for the correction"}, "notes": ["Charges from +1 to −1 were calculated, in a supercell of 48 atoms whose images lie 9.7 Å apart. There, at one mean-value k-point, away from Γ, VASP relaxed five defect structures with PBEsol, and then, with r²SCAN, the best at each charge that the defect held. A relaxation stops, often at its first step in the second functional, once it is predicted to gain under 4 meV more in the first or 8 meV in the second, and that gain is counted. One that runs out of steps may have up to 50 meV left. The size correction (after Kumagai and Oba) uses a static permittivity of 20 to 37 by axis.", "A shallow level's depth isn't the hybrid's own, since the model takes its mass and permittivity from the study in r²SCAN.", "The remaining notes are on the crystal's structure and ground state.", "r²SCAN puts Cu's and Ag's filled d levels too high, so such a compound's gap is typically 0.6 to 1.1 eV too narrow, and can close.", "With spin–orbit coupling a gap in r²SCAN is usually too narrow, so it needn't be nearer the real one than the gap without."], "caution": "Some of these results are doubtful; see the notes after them.", "structure": {"cell": {"a": 6.309, "b": 7.42, "c": 7.441, "beta": 92.73}, "sites": [["Y", "4e", 0.1377, 0.0227, 0.2699], ["Cu", "4e", 0.4229, 0.6543, 0.4637], ["Te", "4e", 0.3791, 0.1115, 0.7242], ["S", "4e", 0.0774, 0.7322, 0.4993]], "relaxed_in": "r²SCAN", "starting_structure": "a guess, made by putting other elements into another crystal's structure, and relaxing or resizing it with learned potentials"}, "values": {"host_band_gap_eV": 1.17, "stable_charges": [0, -1], "transition_levels": [{"charges": "0/-1", "above_valence_band_eV": 0.01, "below_conduction_band_eV": 1.16, "kind": "shallow acceptor"}]}, "ground_state": {"method": "r²SCAN", "program": "our DFT code", "energy_above_hull_meV_per_atom": 35, "magnetic_order": "none"}, "notes_on_the_results": {"notes": ["VASP then ran DD-RSH-CAM on two of the defect's structures and on the perfect cell, with the atoms held. Those are the states that were stable in r²SCAN or might become so, and the hybrid hasn't tested any other charge. The valence-band top is the perfect cell's highest level, moved by r²SCAN's step from its k-point to the true top, and the gap of 1.2 eV is DD-RSH-CAM's by our DFT code. These values leave out spin–orbit coupling, which narrows the ground state's gap by 0.10 eV. DD-RSH-CAM's share of exact exchange falls from 100% at short range to 9% at long range, which is the inverse of the crystal's electronic permittivity, and is half way between at 0.4 Å. In our tests DD-RSH-CAM gives Cu₂O its measured gap, but makes those of CuCl, CuBr and CuI 0.5 to 0.8 eV too wide.", "As the Fermi level rises through the gap, the defect's charge goes from 0 to −1. (0/−1) is shallow: no deeper state of its hole was found, and a hydrogen-like model with a calculated band mass of 0.52 free-electron masses binds it by roughly 0.01 eV. No positive state was found to be stable in the gap.", "Counting from the valence-band top, the study from r²SCAN's energies, in HSE06's gap of 1.1 eV, has (0/−1) shallow, about 0.01 eV from the valence-band top by a hydrogen-like model.", "At a charge of −1, its nearest S (at first 2.28 Å away) moves by under 0.05 Å on average, its nearest Cu (at first 2.54 Å away) moves by under 0.05 Å on average, and its 3 nearest Te (at first 2.59 to 2.66 Å away) move by up to 0.1 Å outwards and 0.1 Å inwards.", "In DD-RSH-CAM some of the charge is in a band at a charge of 0, so that state is left out.", "These further numbers aren't settled. A state at a charge of 0 isn't counted, since some of the charge is in a band. If it is counted, then by DD-RSH-CAM's own states, at 0 and −1, (0/−1) lies 0.04 eV above the valence-band top. The energy of so spread a hole depends on the cell. At its one k-point, the perfect crystal's highest filled level lies 0.19 eV below the valence-band top, and the hole gains up to 0.16 eV by exchange with itself."], "on_the_method": {"known_error": "This sort of defect wasn't checked systematically, but donors' levels deeper than 0.1 eV were 0.4 eV from measured ones on average, and anion vacancies' 0.2 eV."}}, "run_times": {"this_property": ["Our DFT code, r²SCAN DFPT permittivity and Born charges with their ground state (16 atoms, 108 k-points, 441-point k-mesh for the density and further k-points of its own for the field's response): 9.6 min on 16 vCPUs (Intel Xeon).", "Our DFT code, RPA@r²SCAN dielectric matrix at one q-point with its ground state (16 atoms, 2 k-points, 1,452 empty bands, 150 eV screening cutoff): 50 s on 16 vCPUs (Intel Xeon).", "Our DFT code, DD-RSH-CAM single point, 2 runs (16 atoms, 54 k-points): 4.2 to 5.3 min each on 16 vCPUs (Intel Xeon).", "Our DFT code, DD-RSH-CAM's screened stand-in single point with band energies (16 atoms, 54 k-points, bands at 1 k-point): 3.5 min on 16 vCPUs (AMD EPYC).", "Our DFT code, r²SCAN single point (16 atoms, 36 k-points): 15 s on 4 vCPUs (Intel Xeon).", "Our DFT code, HSE06 single point with band energies (16 atoms, 54 k-points, bands at 1 k-point): 4.4 min on 16 vCPUs (AMD EPYC).", "Our DFT code, HSE06 single point (16 atoms, 54 k-points): 3.6 min on 16 vCPUs (AMD EPYC).", "Our DFT code, r²SCAN single point with band energies (16 atoms, 54 k-points, bands at 4 k-points): 19 s on 4 vCPUs (Intel Xeon).", "Our DFT code, r²SCAN DFPT Γ-point phonons, permittivity and Born charges with their ground state (16 atoms, 108 k-points, 441-point k-mesh for the density and further k-points of its own for the field's response): 6.4 min on 16 vCPUs (AMD EPYC).", "pydefect, finite-size charge corrections, 5 runs: 2 s each on 4 vCPUs, summing to 10 s.", "Its runs, timed or not, include those on the perfect crystal, and the semilocal search for the defect's structures."]}}